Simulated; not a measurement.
{"formula": "Ca2Cu3ZnSn4", "space_group": "P-4m2", "property": "relaxed structure and formation energy", "method": {"name": "r²SCAN", "program": "dft", "known_error": "On alloys and other crystals with few anions or none in our tests, it missed measured formation enthalpies by 0.05 eV per atom and volumes by 1.5% on average. Its competing phases and elements may have used any of our builds. Put on one zero, their energies agreed within 0.13 meV per atom in nine of ten, but about one magnetic run in fifty ended in another state."}, "notes": ["A learned potential took the relaxation's first steps, and DFT finished it. No distortion of lower symmetry was looked for, except any that an order of spins or orbitals brings, so the crystal may be unstable against one.", "The values with spin–orbit coupling rest on a further run, with no atom moved. All the others leave it out.", "The hull is built from a list of measured and predicted phases of these elements, in the same method. Most of those were relaxed by a learned potential and then loosely by DFT, which in a few left the potential's cell as it was.", "In our tests the cohesive energies of 22 transition metals missed by 0.4 eV per atom on average, and a compound carries its elements' errors in proportion.", "The states at the Fermi level are averaged over about 0.1 eV.", "A label such as Cu1 counts that element's sites, in the structure's order.", "The formation energy is relative to fcc Ca, fcc Cu, hcp Zn and grey Sn.", "Our list of phases has no other structure of this formula, so none was compared.", "r²SCAN puts grey tin, the reference for Sn, about 0.1 eV per atom too far below white tin, the metal (against the real difference in Mehl et al., arXiv:2010.07168). So a metal's formation energy can be about 0.1 eV too high for each Sn atom, as our fit to measured intermetallics also finds, with a wide scatter. That changes its energy above the hull only where elemental Sn is a competing phase."], "structure": {"cell": {"a": 4.375, "c": 11.171}, "sites": [["Ca", "2g", 0, 0.5, 0.2448], ["Cu", "1a", 0, 0, 0], ["Cu", "2g", 0, 0.5, 0.637], ["Zn", "1b", 0.5, 0.5, 0], ["Sn", "1c", 0.5, 0.5, 0.5], ["Sn", "1d", 0, 0, 0.5], ["Sn", "2g", 0, 0.5, 0.8633]], "relaxed_in": "r²SCAN", "before_relaxation": {"source": "a calculated one from the Alexandria database", "space_group": "P-4m2", "cell": {"a": 4.42, "c": 11.269}, "sites": [["Ca", "2g", 0, 0.5, 0.2438], ["Cu", "1a", 0, 0, 0], ["Cu", "2g", 0, 0.5, 0.6373], ["Zn", "1b", 0.5, 0.5, 0], ["Sn", "1c", 0.5, 0.5, 0.5], ["Sn", "1d", 0, 0, 0.5], ["Sn", "2g", 0, 0.5, 0.8631]]}}, "values": {"formation_energy_eV_per_atom": -0.323, "energy_above_hull_meV_per_atom": 36, "cohesive_energy_eV_per_atom": 3.36, "band_gap_eV": 0.0, "states_at_fermi_level_per_eV_per_atom": 0.32, "unenhanced_sommerfeld_coefficient_mJ_per_K2_per_mol_of_atoms": 0.76, "density_g_per_cm3": 6.3, "volume_Å3_per_atom": 21.38, "magnetic_order": "none", "formation_energy_with_spin_orbit_eV_per_atom": -0.323, "band_gap_with_spin_orbit_eV": 0.0, "states_at_fermi_level_with_spin_orbit_per_eV_per_atom": 0.32, "dimensions_of_bonding": 3, "is_polar": false, "nearest_neighbours_Å": {"Cu–Sn": 2.53, "Zn–Sn": 2.67, "Ca–Sn": 3.32}, "neighbours": {"Ca": "8 Sn (4 at 3.32 and 4 at 3.59 Å), 6 Cu (4 at 3.36 and 2 at 3.50 Å) and 2 Zn at 3.50 Å [1 more Sn at 4.26 Å]", "Cu1": "4 Sn at 2.67 Å, 4 Zn at 3.09 Å and 4 Ca at 3.50 Å", "Cu2": "5 Sn (1 at 2.53 and 4 at 2.67 Å) and 4 Ca at 3.36 Å", "Zn": "4 Sn at 2.67 Å, 4 Cu at 3.09 Å and 4 Ca at 3.50 Å", "Sn1 and Sn2": "4 Cu at 2.67 Å, 4 Sn at 3.09 Å and 4 Ca at 3.59 Å [distorted cuboctahedron]", "Sn3": "3 Cu (1 at 2.53 and 2 at 2.67 Å), 2 Zn at 2.67 Å and 4 Ca at 3.32 Å"}, "lowest_mixture_of_other_formulas": [{"formula": "CaSn2", "space_group": "R-3m", "share_of_atoms": 0.6, "formation_energy_eV_per_atom": -0.548, "structure_is_by_analogy": true}, {"formula": "Cu3Zn", "space_group": "Pm-3m", "share_of_atoms": 0.4, "formation_energy_eV_per_atom": -0.076, "structure_is_by_analogy": true}], "energy_above_that_mixture_meV_per_atom": 36}, "notes_on_the_results": {"notes": ["No lower state came from starting with parallel spins."]}, "run_times": {"relaxation_and_ground_state": ["The learned potential PET-MAD, first guess at the structure, which DFT may not use (10 atoms): 13 s on 4 vCPUs (AMD EPYC).", "r²SCAN single point, 5 runs (10 atoms): from 12 s (144 k-points, light settings) to 23 s (50 k-points, spin-polarised) on 4 vCPUs (AMD EPYC), summing to 94 s.", "r²SCAN relaxation, 2 runs (10 atoms): 12 s (196 k-points, 5 steps) and 19 s (384 k-points, 6 steps) on 16 vCPUs (AMD EPYC).", "r²SCAN single point with band energies (10 atoms, 200 k-points, bands at 121 k-points): 18 s on 16 vCPUs (AMD EPYC).", "r²SCAN single point with density of states (10 atoms, 147 k-points, 1,176-point k-mesh for the density of states): 16 s on 16 vCPUs (AMD EPYC).", "r²SCAN+SOC single point with density of states (10 atoms, 147 k-points, 1,176-point k-mesh for the density of states): 47 s on 16 vCPUs (AMD EPYC).", "Together these used 37 vCPU-minutes."]}}